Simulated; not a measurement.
{"formula": "Ba3Sr2Ti5O15", "space_group": "C2/m", "property": "the band gap in LAK, TASK, mTASK or HLE17, semilocal stand-ins for a hybrid", "method": {"name": "a meta-GGA made for gaps, starting from the crystal as relaxed in r²SCAN", "program": "VASP 6.6.1", "settings": {"functional": "HLE17"}, "run_in": "HLE17", "in_general": "Each meta-GGA is self-consistent on the ground state's structure and magnetic order, without spin–orbit coupling. Against measured gaps, our mean signed errors for s–p semiconductors and for insulators over 4.5 eV were: TASK +0.1 and −0.5 eV, mTASK +0.4 and +0.5, LAK −0.2 and −2.4, HLE17 −0.3 and −1.7, and r²SCAN −0.6 and −2.5. All were low for oxides with empty d shells, and TASK averaged −0.7 in oxides and fluorides. VASP gives the levels, and our own scripts find the band edges. Any check in GPAW calls Libxc through a wrapper of our own for LAK and HLE17, and makes some of its PAW files afresh.", "caveats": ["HLE17's authors scaled its exchange and correlation empirically, partly to match semiconductors' measured band gaps, and this crystal may have been among those used.", "The real crystal has Ba and Sr at random. This is an ordered model of it, in a supercell of five formula units, which isn't cubic."]}, "values": {"band_gap_in_HLE17_in_eV": 1.97, "excess_of_the_least_direct_gap_over_the_band_gap_in_HLE17_in_eV": 0.1}, "structure": {"cell": {"a": 16.79, "b": 5.602, "c": 6.861, "beta": 105.8}, "sites": [["Ba", "2a", 0, 0, 0], ["Ba", "4i", 0.4002, 0, 0.6016], ["Sr", "4i", 0.1997, 0, 0.8006], ["Ti", "2c", 0, 0, 0.5], ["Ti", "4i", 0.2011, 0, 0.2999], ["Ti", "4i", 0.3978, 0, 0.0995], ["O", "2b", 0, 0.5, 0], ["O", "4f", 0.25, 0.25, 0.5], ["O", "4i", 0.1006, 0, 0.3996], ["O", "4i", 0.2994, 0, 0.1989], ["O", "8j", 0.0523, 0.2475, 0.7002], ["O", "8j", 0.1533, 0.2504, 0.0971]], "relaxed_in": "r²SCAN", "starting_structure": "a guess, made by putting Sr on some of the Ba sites of a supercell of BaTiO3"}, "notes_on_the_results": {"notes": ["Band gap in HLE17, by VASP, on the structure that r²SCAN gave: 1.97 eV, indirect, from the zone-boundary point k = (1, 0, −0.5) to Γ. The least direct gap is 2.07 eV, at a point near k = (0.17, 0.07, 0.13). Here k is in the reciprocal axes of the conventional cell.", "Band gap in r²SCAN itself, by our DFT code in the ground state: 2.20 eV, indirect, from the zone-boundary point k = (1, 0, −0.5) to Γ."]}, "run_times": {"this_calculation": ["VASP, HLE17 ground state and band-edge search (25 atoms, 36 k-points): 24 min on 16 vCPUs (AMD EPYC)."]}}